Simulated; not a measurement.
{"material": "amorphous SiO₂/largely crystalline HfO₂ with an oxide layer of 75% Be and 25% Sc", "family": "dipole layers between amorphous silica and largely crystalline hafnia", "design": {"dopant": "Sc", "codopant": "Be", "share": 75}, "added_cations_1e14_per_cm2": {"Be": 5.44, "Sc": 1.81}, "method": "Learned potentials made this structure. NEP89 quenched the two films, and PET-MAD relaxed them, and then, with every mass set to 25 u, melted the middle of the stack at 5000 K, held it at 3200 K for 4.5 ps, cooled it to 1400 K in 9 ps and then to 100 K, and relaxed it. r²SCAN at 500 eV (PAW, Γ point, dipole correction) then relaxed it for up to 12 steps, towards 0.12 eV/Å. Atoms tagged 0 stayed where the potentials put them, and those tagged 2 moved as one body. The undoped stacks' and crystalline oxides' values were calculated beforehand in the DFT code, with the same PAW files. A threshold shift is the vacuum step of a blank, which is the same stack with a layer of HfO₂, less this stack's.", "check_against_measurements": "This method missed its check: for six elements, differences between mean shifts were 0.32 V off, where 0.25 was allowed and predicting no change gives 0.44. That supports a large change's direction, and not its size. The other quantities are unchecked. No measured shift was compared for Be. Measured with Sc alone, in other stacks: −0.05 V for a whole film of its oxide, with fixed charge taken out (Adachi et al., ECS Transactions 11(4), 157, 2007).", "limits": "There is no silicon channel, gate metal or fixed charge, and the layer was put at the interface by hand. The potentials have no explicit long-range electrostatics. PET-MAD's energies favour large dipoles more than r²SCAN's do, so it probably exaggerates differences between layers. The slab's free faces can set its gap. The melt's height is fixed by an assumed volume for each oxide, which the added thickness mostly repeats.", "note": "This is one small glass. Its step scatters from glass to glass by 0.6 to 1.2 V, depending on the layer, so only the mean of many is a prediction. A state's shares are as the DFT code divides it among the atoms, and another division would give other shares.", "zero_of_the_shifts": "The blank only adds HfO₂ to HfO₂, which should shift nothing, yet its vacuum step lies 0.26 ± 0.05 V from that of the stack with no layer, for an unknown cause. So the zero of these shifts is unsure by about that much, and those from the blank were mostly more negative than the measured ones.", "threshold_shift_of_all_cells_V": {"mean": 0.051, "standard_error": 0.065, "cells": 128, "mean_from_the_stack_with_no_layer": 0.316}, "r2SCAN": {"vacuum_step_hafnia_less_silica_eV": -1.079, "slab_gap_eV": 2.72, "highest_filled_state_shares": {"Si": 0.04, "O": 0.94, "Hf": 0.01, "Be": 0.02, "Sc": 0.0}, "lowest_empty_state_shares": {"Si": 0.54, "O": 0.46, "Hf": 0.0, "Be": 0.0, "Sc": 0.0}, "threshold_shift_V": -0.314, "largest_force_left_eV_per_angstrom": 0.052, "dopants": {"Be": {"effective_coordination_number": 3.16, "oxygen_bond_angstrom": 1.583, "share_of_its_oxygens_on_Si": 0.58, "share_of_its_oxygens_on_Hf": 0.47}, "Sc": {"effective_coordination_number": 4.62, "oxygen_bond_angstrom": 2.114, "share_of_its_oxygens_on_Si": 0.6, "share_of_its_oxygens_on_Hf": 0.5}}, "Si_O_Si_bridges": 39, "oxygens_on_one_Si": 17, "O_O_bonds": 0}, "structure_from_the_learned_potentials": {"cell_angstrom": [10.5, 10.5, 28.0], "elements": "Si O O O O O O O O O Si Si O Si O O O O O Si O O Si Si Si O O Si O O O O O Si Si Si Si O O O Si O Si O O Si O Si O O O O O O O Si Si O O Si O Si Si O O Si O O O O O Si Hf Hf O Hf Hf O O O Hf O Hf O O O O O O O O O O O Hf Hf O O O O O O O O O O O Hf O O O Hf O Hf Hf O Hf O O Hf O Hf Hf O O Hf O O Hf O O Hf Hf O Hf O O O Hf O Hf O O Hf O O O Be O Be O O Sc Be O Be Sc Be O O Be", "tags": "01001000000011111010000110011010001111010101011010101011001001100001111011121212221222222221112211222112122112121211121212221112211121211112122111111111111111111", "positions_angstrom": [[1.001, 0.464, 6.323], [0.785, 9.224, 10.135], [0.733, 9.462, 5.696], [10.414, 1.648, 5.981], [2.098, 1.444, 11.168], [9.079, 9.995, 8.66], [3.467, 5.588, 7.535], [7.79, 6.24, 5.335], [2.524, 7.428, 5.71], [0.857, 7.606, 7.648], [3.625, 1.691, 6.786], [9.263, 5.832, 5.917], [0.28, 3.285, 11.901], [3.26, 0.432, 11.662], [5.917, 1.345, 14.594], [9.736, 7.521, 14.544], [8.387, 7.725, 12.265], [1.061, 4.887, 7.884], [8.972, 1.654, 14.969], [0.24, 6.236, 8.277], [2.949, 3.075, 7.273], [9.174, 3.035, 8.014], [0.988, 7.881, 6.045], [9.721, 7.21, 12.944], [6.13, 2.957, 11.192], [4.939, 6.402, 5.386], [7.831, 2.153, 5.957], [8.78, 3.214, 15.272], [0.38, 6.269, 9.862], [4.55, 7.909, 7.467], [5.278, 2.299, 9.957], [6.599, 3.22, 8.014], [0.977, 0.293, 7.928], [2.572, 4.368, 8.147], [0.27, 4.402, 13.093], [0.063, 10.411, 9.249], [1.616, 8.442, 11.315], [7.34, 9.2, 10.533], [10.41, 6.859, 5.325], [5.742, 7.883, 12.369], [3.802, 6.824, 6.502], [6.726, 1.928, 12.195], [9.294, 2.764, 6.391], [9.977, 5.694, 12.503], [5.089, 1.95, 6.119], [7.141, 8.763, 12.082], [2.712, 4.643, 9.757], [7.906, 3.385, 8.991], [7.385, 4.062, 15.301], [3.947, 0.714, 8.02], [3.968, 1.131, 12.905], [9.305, 6.053, 7.542], [10.272, 1.204, 10.21], [6.349, 5.993, 7.496], [0.063, 0.851, 12.858], [4.424, 1.792, 14.341], [7.565, 9.588, 8.99], [6.233, 4.165, 5.56], [2.544, 7.112, 10.94], [6.339, 5.727, 5.89], [6.504, 0.295, 8.765], [5.026, 0.82, 9.279], [0.531, 1.693, 11.605], [2.498, 0.951, 5.875], [7.126, 8.416, 7.971], [6.422, 2.822, 6.427], [9.533, 4.225, 5.665], [0.631, 8.049, 12.601], [5.599, 7.004, 9.728], [5.352, 4.278, 11.739], [4.33, 0.011, 10.489], [5.906, 7.376, 8.202], [1.984, 2.888, 18.436], [8.625, 2.776, 18.547], [3.157, 8.333, 14.47], [8.841, 6.946, 22.246], [5.318, 8.321, 18.462], [1.838, 8.2, 20.662], [3.484, 9.401, 19.018], [1.841, 0.226, 20.857], [3.59, 9.613, 21.146], [5.34, 8.201, 20.664], [6.662, 5.637, 16.353], [0.094, 5.796, 22.67], [3.59, 2.99, 22.617], [8.841, 5.474, 20.86], [0.09, 8.236, 22.619], [5.339, 2.95, 20.661], [7.086, 2.988, 22.616], [7.09, 8.239, 22.622], [3.592, 0.55, 22.67], [1.824, 9.053, 16.902], [3.492, 4.215, 19.08], [7.145, 9.942, 13.133], [3.591, 4.361, 21.146], [0.09, 9.611, 21.148], [9.356, 3.567, 16.805], [4.716, 6.19, 15.705], [0.091, 2.988, 22.615], [7.09, 0.549, 22.675], [1.841, 2.951, 20.661], [7.12, 9.172, 19.036], [0.181, 3.963, 18.901], [3.591, 5.799, 22.673], [3.668, 6.83, 18.391], [8.84, 8.201, 20.664], [5.342, 0.225, 20.856], [10.418, 10.306, 17.255], [1.913, 4.11, 16.813], [5.339, 5.475, 20.857], [1.736, 4.797, 13.613], [7.09, 9.611, 21.15], [9.444, 1.064, 18.295], [1.842, 6.946, 22.244], [5.477, 2.975, 18.565], [8.784, 6.246, 16.774], [3.381, 0.136, 17.119], [8.84, 0.224, 20.861], [4.211, 3.459, 14.235], [5.341, 1.696, 22.244], [4.869, 9.266, 16.79], [8.84, 1.697, 22.246], [5.34, 6.946, 22.246], [7.089, 5.8, 22.67], [3.857, 1.748, 18.277], [5.017, 7.615, 14.377], [6.93, 1.899, 17.955], [0.091, 0.549, 22.671], [1.842, 1.698, 22.244], [8.984, 8.764, 16.835], [0.166, 9.222, 18.985], [1.88, 7.897, 18.61], [7.089, 4.362, 21.146], [5.18, 4.558, 17.378], [0.092, 4.362, 21.145], [1.515, 1.11, 17.596], [7.159, 4.178, 19.107], [0.248, 10.122, 15.182], [8.587, 7.764, 18.486], [1.843, 5.476, 20.854], [0.127, 5.267, 17.103], [3.586, 8.24, 22.616], [8.84, 2.95, 20.662], [1.267, 8.325, 14.974], [0.214, 6.693, 18.521], [3.44, 1.22, 15.49], [7.599, 3.622, 10.478], [1.823, 5.848, 10.247], [9.912, 4.015, 14.414], [4.709, 4.44, 13.147], [6.994, 7.307, 15.176], [1.369, 6.508, 15.953], [2.927, 5.035, 15.134], [4.082, 5.35, 18.183], [2.616, 9.492, 12.015], [6.715, 0.904, 13.367], [4.602, 6.463, 11.268], [10.034, 0.728, 14.273], [6.714, 6.872, 18.066], [4.316, 5.95, 13.291], [8.572, 7.593, 15.67]]}, "structure_after_r2SCAN": {"cell_angstrom": [10.5, 10.5, 28.0], "elements": "Si O O O O O O O O O Si Si O Si O O O O O Si O O Si Si Si O O Si O O O O O Si Si Si Si O O O Si O Si O O Si O Si O O O O O O O Si Si O O Si O Si Si O O Si O O O O O Si Hf Hf O Hf Hf O O O Hf O Hf O O O O O O O O O O O Hf Hf O O O O O O O O O O O Hf O O O Hf O Hf Hf O Hf O O Hf O Hf Hf O O Hf O O Hf O O Hf Hf O Hf O O O Hf O Hf O O Hf O O O Be O Be O O Sc Be O Be Sc Be O O Be", "tags": "01001000000011111010000110011010001111010101011010101011001001100001111011121212221222222221112211222112122112121211121212221112211121211112122111111111111111111", "positions_angstrom": [[1.001, 0.464, 6.323], [0.775, 9.14, 10.062], [0.733, 9.462, 5.696], [10.414, 1.648, 5.981], [2.209, 1.306, 11.06], [9.079, 9.995, 8.66], [3.467, 5.588, 7.535], [7.79, 6.24, 5.335], [2.524, 7.428, 5.71], [0.857, 7.606, 7.648], [3.625, 1.691, 6.786], [9.263, 5.832, 5.917], [0.436, 3.098, 11.867], [3.303, 0.232, 11.572], [5.99, 1.199, 14.561], [9.667, 6.987, 14.303], [8.276, 7.485, 12.087], [1.061, 4.887, 7.884], [8.708, 1.355, 14.304], [0.24, 6.236, 8.277], [2.949, 3.075, 7.273], [9.174, 3.035, 8.014], [0.988, 7.881, 6.045], [9.616, 6.902, 12.677], [6.211, 2.808, 11.222], [4.939, 6.402, 5.386], [7.831, 2.153, 5.957], [8.658, 2.873, 14.844], [0.401, 6.274, 9.862], [4.55, 7.909, 7.467], [5.287, 2.179, 10.019], [6.599, 3.22, 8.014], [0.977, 0.293, 7.928], [2.572, 4.368, 8.147], [0.263, 4.252, 12.969], [0.073, 10.359, 9.216], [1.579, 8.315, 11.226], [7.313, 9.176, 10.525], [10.41, 6.859, 5.325], [5.685, 7.872, 12.406], [3.802, 6.824, 6.502], [6.863, 1.798, 12.204], [9.294, 2.764, 6.391], [9.838, 5.375, 12.243], [5.089, 1.95, 6.119], [7.129, 8.668, 12.06], [2.714, 4.588, 9.755], [7.906, 3.385, 8.991], [7.312, 3.758, 14.792], [3.947, 0.714, 8.02], [4.103, 0.884, 12.775], [9.305, 6.053, 7.542], [10.326, 1.16, 10.151], [6.349, 5.993, 7.496], [0.215, 0.594, 12.702], [4.493, 1.541, 14.216], [7.565, 9.588, 8.99], [6.233, 4.165, 5.56], [2.576, 7.033, 10.888], [6.339, 5.727, 5.89], [6.504, 0.295, 8.765], [5.019, 0.748, 9.275], [0.654, 1.532, 11.515], [2.498, 0.951, 5.875], [7.126, 8.416, 7.971], [6.422, 2.822, 6.427], [9.533, 4.225, 5.665], [0.516, 7.798, 12.414], [5.587, 6.982, 9.725], [5.435, 4.14, 11.718], [4.34, -0.203, 10.388], [5.906, 7.376, 8.202], [1.862, 2.299, 18.06], [8.46, 2.121, 18.158], [2.969, 7.889, 14.234], [8.712, 6.238, 21.848], [5.193, 7.657, 18.073], [1.709, 7.492, 20.264], [3.406, 8.742, 18.585], [1.712, -0.483, 20.459], [3.461, 8.904, 20.748], [5.211, 7.492, 20.266], [6.547, 5.14, 16.056], [-0.036, 5.088, 22.272], [3.461, 2.281, 22.219], [8.712, 4.765, 20.462], [-0.039, 7.528, 22.221], [5.21, 2.241, 20.263], [6.957, 2.28, 22.218], [6.961, 7.53, 22.224], [3.463, -0.159, 22.272], [1.684, 8.596, 16.586], [3.411, 3.559, 18.692], [7.371, 9.802, 13.132], [3.462, 3.653, 20.748], [-0.039, 8.902, 20.75], [9.131, 2.958, 16.431], [4.626, 5.932, 15.673], [-0.038, 2.279, 22.217], [6.96, -0.16, 22.277], [1.712, 2.242, 20.263], [6.965, 8.531, 18.64], [0.037, 3.301, 18.495], [3.462, 5.09, 22.275], [3.537, 6.168, 18.104], [8.71, 7.492, 20.266], [5.213, -0.484, 20.458], [10.302, 9.723, 16.951], [1.81, 3.61, 16.482], [5.21, 4.767, 20.459], [1.629, 4.889, 13.512], [6.961, 8.903, 20.752], [9.372, 0.452, 18.036], [1.713, 6.237, 21.846], [5.34, 2.322, 18.151], [8.665, 5.669, 16.471], [3.251, -0.42, 16.789], [8.71, -0.484, 20.463], [4.148, 3.202, 14.088], [5.212, 0.988, 21.846], [4.765, 8.634, 16.297], [8.711, 0.988, 21.848], [5.211, 6.238, 21.848], [6.96, 5.091, 22.272], [3.711, 1.081, 18.042], [4.945, 7.46, 14.431], [6.792, 1.212, 17.583], [-0.038, -0.16, 22.273], [1.712, 0.989, 21.846], [8.902, 8.184, 16.532], [0.039, 8.543, 18.611], [1.716, 7.193, 18.132], [6.96, 3.654, 20.748], [5.041, 3.931, 16.944], [-0.038, 3.653, 20.747], [1.401, 0.574, 17.167], [7.002, 3.51, 18.701], [0.026, 9.673, 14.873], [8.509, 7.123, 18.156], [1.714, 4.767, 20.456], [-0.016, 4.646, 16.785], [3.457, 7.531, 22.218], [8.71, 2.242, 20.264], [1.109, 7.851, 14.721], [0.015, 6.005, 18.282], [3.506, 0.822, 15.294], [7.645, 3.525, 10.493], [1.841, 5.788, 10.23], [9.958, 3.755, 14.312], [4.716, 4.244, 13.058], [6.924, 6.869, 14.982], [1.324, 6.152, 16.016], [2.936, 4.784, 14.989], [3.994, 4.717, 17.842], [2.548, 9.361, 11.975], [7.07, 0.834, 13.475], [4.621, 6.406, 11.285], [9.906, 0.312, 13.927], [6.616, 6.196, 17.835], [4.326, 5.732, 13.25], [8.484, 7.061, 15.4]]}, "run_times": ["melt and quench of 2 cells with the learned potential PET-MAD, 64 runs (161 atoms): 1,920 to 4,810 s each on 4 vCPUs (AMD EPYC, Intel Xeon).", "r²SCAN relaxation, 128 runs (161 atoms): 111 to 1,269 s each on 16 vCPUs (AMD EPYC, Intel Xeon).", "HSE06 single point, 4 runs (161 atoms): 605 to 812 s each on 16 vCPUs (AMD EPYC, Intel Xeon)."]}